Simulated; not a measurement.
{"formula": "Mg3Ir2PtIn3", "space_group": "P-62m", "property": "plasma frequency and Fermi velocity", "method": {"name": "r²SCAN", "program": "The DFT code and BoltzTraP2 26.3.1", "known_error": "In our tests on 28 metals, its plasma frequencies missed the measured ones by 13% in the median and were mostly too high, most of all in the magnets Fe and FeSn, at 1.7 and 2.6 times the measured."}, "notes": ["BoltzTraP2 interpolated the bands from 285 irreducible k-points. The sums over the Fermi surface are at 300 K, without spin–orbit coupling. The plasma frequency is Drude's, unscreened. All electrons are taken to have one mean free path λ, which isn't calculated. Correlations that make electrons heavier are left out."], "structure": {"cell": {"a": 7.597, "c": 3.185}, "sites": [["Mg", "3f", 0.2785, 0, 0], ["Ir", "2c", "1/3", "2/3", 0], ["Pt", "1b", 0, 0, 0.5], ["In", "3g", 0.6173, 0, 0.5]], "relaxed_in": "r²SCAN", "starting_structure": "a calculated one from the Alexandria database"}, "values": {"plasma_frequency_eV": 4.54, "rms_fermi_velocity_1e5_m_per_s": 5.75, "resistivity_times_mean_free_path_1e-16_ohm_m2": 15.1, "lowest_plasma_frequency_eV": 3.89, "highest_plasma_frequency_eV": 4.83, "resistivity_times_mean_free_path_along_best_axis_1e-16_ohm_m2": 13.9, "resistivity_times_mean_free_path_along_worst_axis_1e-16_ohm_m2": 18.4}, "ground_state": {"method": "r²SCAN", "program": "dft", "energy_above_hull_meV_per_atom": 82, "magnetic_order": "none"}, "notes_on_the_results": {"notes": ["The plasma frequency is 4.83 eV in the ab plane and 3.89 along c, with a root mean square of 4.54. On their own k-mesh, these sums have 0.42 states per eV and atom at the Fermi level.", "The resistivity times λ is 13.9 × 10⁻¹⁶ Ω m² in the ab plane and 18.4 along c, with a harmonic mean of 15.1."]}, "run_times": {"this_property": ["r²SCAN single point with band energies, 2 runs (9 atoms, 324 k-points): 24 s (bands at 56 k-points) and 36 s (bands at 132 k-points) on 4 vCPUs (AMD EPYC).", "r²SCAN single point with band energies, 3 runs (9 atoms, 324 k-points): from 15 s (bands at 285 k-points) to 22 s (bands at 320 k-points) on 16 vCPUs (AMD EPYC), summing to 57 s.", "BoltzTraP2, band interpolation and Boltzmann transport, 3 runs (9 atoms, 6 bands): from 10 s (285 irreducible k-points) to 13 s (132 irreducible k-points) on 4 vCPUs (AMD EPYC), summing to 34 s.", "Together these used 21 vCPU-minutes."]}}